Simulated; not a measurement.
{"what": "The passage of one Al atom through graphene with a divacancy whose 4 rim atoms are replaced by N and O in turn.", "series": ["Metals through graphene with a divacancy whose 4 rim atoms are replaced by N and O in turn (the metal changes)", "Al through openings in graphene (the opening changes)"], "method": "Plane-wave PAW DFT in our DFT code, with a smooth cutoff about 540 eV, Gaussian smearing of 0.05 eV, a dipole correction and a search for lower electronic states at each minimum and top. Structures, and every value that names no other method, are from r²SCAN+rVV10 on a shifted 2×2 k-mesh, at its own lattice constant. The values of HSE06+rVV10, rev-vdW-DF2, RPBE are single points at those structures, and not their own minima or saddles. HSE06's rVV10 has our DFT code's own fitted damping. RPBE has no dispersion. VASP 6.6.1 repeated r²SCAN+rVV10's single points with its own PAW datasets, at 600 eV. Each value under energies includes the change that r²SCAN+rVV10 gave on a shifted 4×4 k-mesh. The periodic cell is neutral, with one guest, and the sheet free-standing, with no substrate, metal film or field. Energies are static, with no zero-point or thermal terms, and with collinear spin and no spin–orbit coupling.", "search": "The learned potential PET-MAD-S 1.6 proposed the structures: it dropped the atom on up to ten spots of each face (or of one, where they're alike) and put it at 16 random places in the sheet, all within 2.5 Å of the defect's middle. The minima and tops given here were then relaxed in r²SCAN+rVV10, with every atom free and the cell fixed, the tops by a climbing elastic band. The atom was also dropped into the widest channel in r²SCAN+rVV10 itself. The path is the lowest over all those hops, which may be joined through copies by symmetry. Hops that looked far lower than the highest weren't climbed. No path was tried on which the atom stays behind in place of one of the sheet's, so a lower route may exist. The landings and the path were chosen on the coarser k-mesh. In choosing the deepest minimum, one more within 0.15 eV of the lowest was also compared on the finer one.", "lab_check": "The barriers are unchecked, as we found no measured one for a metal's passage through a known opening. Against related measurements, mostly on supported sheets or bulk crystals, r²SCAN+rVV10 missed two of our marks. Taking a top under the free atom's energy plus 0.3 eV as passable, it gave 4 of 5 reported outcomes (3 of them inferred with DFT's help), but not the only one that was blocked, Au at bilayer silica. For K on graphene it gave a binding 46% (0.46 eV) stronger, and a height just over 7% lower, than those on graphite, against marks of 25% and 7%. It met our marks on 6 bond lengths in graphene's holes (1.2% off on average; 4 are EXAFS fits of N-doped carbon powders) and on adatoms' sites and magnetism (5 of 6 right, but not Co's site).", "known_errors": "The search can miss a lower path or minimum. A second one, with other random starts and twice the effort, moved 5 of 58 random cases' barriers by over 0.1 eV: one down by 0.4 eV (53%), and four up by 8 to 14%. Another learned potential led DFT to a barrier over 0.1 eV lower in 2 of 27 (by 4 to 5%), and to such a deeper minimum in 1 of 28 (by 7% of its binding). Cells about twice as large moved 10 barriers by 0.05 eV on average (1.5% of their mean, but 45% of the smallest), and their binding energies by up to 7%, though the cases that depend most on the k-mesh weren't among them. In 4 cases VASP, on the same structures, differed by up to 0.02 eV in the barrier (at most 8%) and up to 0.13 eV in the binding energy (29% of that one).", "definitions": "A minimum counts if the guest has pulled none of the sheet's atoms from its place and lies within 3.3 Å of the defect's axis, or else only where no other was found. A landing is the lowest such one that an atom dropped from that side relaxed into, which can lie within the sheet, or at which the proposed paths stopped at over 0.5 Å from the middle on that side, if the way from there has the same top. A barrier is the path's top over that landing, so it leaves out the energy to get away again afterwards. The binding energy is the free atom's and the empty sheet's, less that of the deepest minimum that counts, which needn't lie on the path. A height is over the sheet's middle plane, as that lies about the atom. The solid metal is fcc Al.", "empty_sheet": {"cell": "C66O2N2", "unstrained_lattice_constant_A": 2.455, "faces_are_alike": true, "widest_straight_channel_radius_to_the_nuclei_A": 1.89, "buckling_A": 0.01, "cell_moment_muB": {"r²SCAN+rVV10": 0.0, "HSE06+rVV10": 0.0, "rev-vdW-DF2": 0.0, "RPBE": 0.0, "r²SCAN+rVV10 in VASP": 0.0}, "work_function_of_the_upper_face_eV": 4.34, "about": "This is the lowest form that was found from starts near the plain cut. One whose atoms have hopped to other sites could be lower.", "largest_move_as_the_opening_relaxed_A": 0.11}, "free_atom_moment_muB": {"r²SCAN+rVV10": 1.0, "HSE06+rVV10": 1.0, "rev-vdW-DF2": 1.0, "RPBE": 1.0, "r²SCAN+rVV10 in VASP": 1.0}, "outcome": "There is no barrier to give, as no path gave a reliable top.", "energies": {"binding_energy_eV": {"r²SCAN+rVV10": 3.89, "HSE06+rVV10": 3.72, "rev-vdW-DF2": 3.45, "RPBE": 2.69, "r²SCAN+rVV10 in VASP": 3.92}, "deepest_minimum_over_the_solid_metal_eV": {"r²SCAN+rVV10": -0.15}, "deepest_minimum_over_an_adatom_on_the_perfect_sheet_eV": {"r²SCAN+rVV10": -2.82, "HSE06+rVV10": -2.58, "rev-vdW-DF2": -2.31, "RPBE": -2.04}}, "agreement": {"binding_energy": "The 4 functionals span 1.20 eV (31% of r²SCAN+rVV10's value), and agree on the sign."}, "landing_from_above": {"height_A": 0.65, "nearest_neighbours_A": {"N": [1.94, 1.94], "O": [1.99, 1.99]}, "guest_hirshfeld_moment_muB": 0.68, "guest_bader_charge_e": 1.83, "largest_move_of_a_sheet_atom_A": 0.11, "cell_moment_muB": {"r²SCAN+rVV10": 1.0, "HSE06+rVV10": 1.0, "rev-vdW-DF2": 1.0, "RPBE": 1.0, "r²SCAN+rVV10 in VASP": 1.0}, "work_function_of_the_upper_face_eV": 3.96}, "path": {"about": "From above to below, in r²SCAN+rVV10, without the finer mesh. Energies count from the landing from above, and the images' include the smearing's entropy.", "steps": [{"minimum_eV": 0.0, "height_A": 0.65, "nearest_neighbours_A": {"N": [1.94, 1.94], "O": [1.99, 1.99]}}, {"hop": "its band gave no reliable top"}, {"minimum_eV": 0.0, "height_A": -0.65, "nearest_neighbours_A": {"N": [1.94, 1.94], "O": [1.99, 1.99]}}], "crosses_this_far_from_the_axis_A": 0.0}, "structures": {"about": "Cartesian positions in Å, from r²SCAN+rVV10, of the guest and of 24 of the sheet's atoms about its way.", "cell": [[14.728, 0.0, 0.0], [-7.364, 12.755, 0.0], [0.0, 0.0, 14.0]], "empty": ["C -1.78 2.49 0.00", "O -0.57 1.84 0.00", "C -1.82 3.90 0.00", "C 1.82 -3.90 0.00", "O 0.57 -1.84 0.00", "C 1.78 -2.49 0.00", "N 1.84 0.41 0.00", "C 2.99 -0.27 0.00", "C 0.62 2.51 0.00", "C 1.84 1.75 0.00", "C 0.63 3.90 0.00", "C 2.97 -1.73 0.00", "C 4.28 0.38 0.00", "C 3.06 2.50 0.00", "C 4.29 1.79 0.00", "C -4.28 -0.38 0.00", "C -4.29 -1.79 0.00", "C -3.06 -2.50 0.00", "C -2.99 0.27 0.00", "N -1.84 -0.41 0.00", "C -2.97 1.73 0.00", "C -0.63 -3.90 0.00", "C -1.84 -1.75 0.00", "C -0.62 -2.51 0.00"], "landing_from_above": ["Al 0.00 0.00 0.69", "C -1.80 2.50 0.05", "O -0.53 1.82 0.06", "C -1.81 3.89 0.02", "C 1.81 -3.89 0.04", "O 0.53 -1.82 0.09", "C 1.80 -2.50 0.06", "N 1.79 0.44 0.07", "C 2.98 -0.28 0.05", "C 0.67 2.56 -0.03", "C 1.85 1.82 -0.02", "C 0.63 3.95 -0.04", "C 2.97 -1.72 0.06", "C 4.24 0.37 0.01", "C 3.08 2.52 -0.05", "C 4.29 1.79 -0.02", "C -4.24 -0.37 0.02", "C -4.29 -1.79 -0.01", "C -3.08 -2.52 -0.03", "C -2.98 0.28 0.05", "N -1.79 -0.44 0.08", "C -2.97 1.72 0.06", "C -0.63 -3.95 -0.01", "C -1.85 -1.82 0.00", "C -0.68 -2.56 0.00"]}, "run_times": ["relaxation with r²SCAN+rVV10 in our DFT code (2 atoms): 4 s on 8 vCPUs (AMD EPYC).", "starting structures, relaxed by the learned potential PET-MAD-S 1.6 (70 atoms): 54 s on 4 vCPUs (AMD EPYC).", "r²SCAN+rVV10 relaxations in our DFT code, with searches for lower electronic states, 8 runs (70 to 71 atoms): 152 to 368 s each on 16 vCPUs (AMD EPYC).", "a search for resting places and paths, by the learned potential PET-MAD-S 1.6 (71 atoms): 117 s on 8 vCPUs (AMD EPYC).", "r²SCAN+rVV10 climbing elastic band in our DFT code, with a search for lower electronic states at its top, 2 runs (71 atoms): 4,404 to 7,335 s each on 16 vCPUs (AMD EPYC).", "single points in our DFT code, with searches for lower electronic states, by r²SCAN+rVV10, rev-vdW-DF2, RPBE, 4 runs (1 to 71 atoms): 330 to 563 s each on 16 vCPUs (AMD EPYC, AMD EPYC 9755).", "HSE06+rVV10 single point in our DFT code, started from r²SCAN+rVV10's, with searches for lower electronic states, 3 runs (1 to 71 atoms): 24 to 43 s each on one H200.", "r²SCAN+rVV10 relaxation of the solid metal in our DFT code (1 atoms): 16 s on 8 vCPUs (AMD EPYC)."]}